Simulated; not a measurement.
{"title": "Ni dissolved in NbC", "series": ["Guests in NbC, between the sites", "Guests in NbC, on the C site", "Guests in NbC, on the Nb site", "Ni in conducting carbides, between the sites", "Ni in conducting carbides, on a metal's site", "Ni in conducting carbides, on a non-metal's site"], "method": "Plane-wave PAW DFT in our DFT code, in a neutral periodic cell of the ideal crystal, of fixed size, at 0 K, with no zero-point energy or spin–orbit coupling. The learned potential PET-OMat-S 1.0 proposed starting structures, and gives none of the values. r²SCAN relaxed them with quicker settings: a 2×2×2 k-mesh, a smearing of 0.2 eV, coarser grids, larger cores for a host's late metals, and plane waves that fade out around 390 eV. r²SCAN's energies are single points at those structures, on a 5×5×5 mesh (interpolated from a coarser one) with that cutoff at 510 eV and a search for lower electronic and magnetic states, and are extrapolated from a smearing of 0.1 eV to none. PBEsol, RPBE and optB86b-vdW gave single points on the coarse mesh, with spin only where r²SCAN has moments and with those structures stretched to each one's own lattice, and take r²SCAN's correction for the mesh.", "definitions": "A solution energy is that of putting one guest atom in the crystal, and is positive where that costs energy. The guest comes from face-centred cubic Ni, whose atoms' moments, in μB, are 0.7 in r²SCAN, 0.6 in PBEsol, 0.7 in RPBE and 0.6 in optB86b-vdW. A removed host atom goes to a reservoir at either of two limits. Each is where the host meets that pure element (body-centred cubic Nb; diamond) or, if that comes first, where the other element's vacancies cost nothing. Each method has its own limits, which are named as in r²SCAN. These are outer bounds, which ignore antisites, the host's other compounds and any that the guest would form. A relaxation volume is by how much the defect would swell a free crystal, from the cell's pressure. The strain energy is roughly what that swelling would take off the solution energy, and hasn't been taken off. A route's highest saddle includes the making of any vacancy, and so is its activation energy in equilibrium, along its easiest direction. Routes and sites that aren't listed aren't compared, and may be lower.", "known_errors": "These solution energies haven't been checked against measurements. Interstitials' barriers in compounds haven't been checked against measurements. In compounds, activation energies were on average 51% off the measured ones, and 9 of 10 were too high. That misses our mark for the values. In tests, a final mesh 1.6 times as dense moved 9 solution energies by 0.03 eV on average (0.9% of their size, and 0.06 eV at most). Cells of twice the size moved 15 solution energies by 0.05 eV on average (1.4% of their size, and 0.19 eV at most). VASP in our DFT code's place moved 9 solution energies by 0.01 eV on average (0.3% of their size, and 0.03 eV at most).", "doubts": ["Some of these results are doubtful; see the notes after them."], "host": {"name": "NbC", "structure": "rock salt", "space_group": "Fm-3m (225)", "r²SCAN lattice constants, Å": [4.482, 4.482, 4.482], "r²SCAN bulk modulus, GPa": 311, "supercell": "128 sites, at least 12.68 Å from their images", "formation energy, eV per atom": {"r²SCAN": -0.69, "PBEsol": -0.63, "RPBE": -0.61, "optB86b-vdW": -0.65}, "r²SCAN mean Bader charges, e": {"Nb": 1.85, "C": -1.85}, "r²SCAN chemical potentials, in eV from the pure elements'": {"Nb-rich (where C vacancies cost nothing)": {"Nb": -1.32, "C": -0.06}, "C-rich": {"Nb": -1.38, "C": 0.0}}}, "compared": {"Nb-rich (where C vacancies cost nothing)": {"lowest of these sites": {"r²SCAN": "C site", "optB86b-vdW": "C site"}, "each route's highest saddle over the guest on its lowest site, eV": {"as an interstitial": {"r²SCAN": 4.3, "optB86b-vdW": 4.67}, "by Nb vacancies": {"r²SCAN": 7.36, "optB86b-vdW": 8.36}, "by C vacancies": {"r²SCAN": 2.58, "optB86b-vdW": 2.63}}, "lowest of these routes": {"r²SCAN": "by C vacancies", "optB86b-vdW": "by C vacancies"}}, "C-rich": {"lowest of these sites": {"r²SCAN": "C site", "optB86b-vdW": "C site"}, "each route's highest saddle over the guest on its lowest site, eV": {"as an interstitial": {"r²SCAN": 4.24, "optB86b-vdW": 4.55}, "by Nb vacancies": {"r²SCAN": 7.17, "optB86b-vdW": 7.99}, "by C vacancies": {"r²SCAN": 2.64, "optB86b-vdW": 2.76}}, "lowest of these routes": {"r²SCAN": "by C vacancies", "optB86b-vdW": "by C vacancies"}}}, "notes_on_the_results": {"doubts": ["In PBEsol and RPBE, unlike r²SCAN, this ideal crystal would gain by forming vacancies or its elements at any chemical potentials, so they have no values at the limits. In PBEsol that may come only from a slight distortion of the perfect supercell.", "The route as an interstitial has doubts, which its own record lists.", "The route by Nb vacancies has doubts, which its own record lists.", "The route by C vacancies has doubts, which its own record lists."]}, "run_times": ["r²SCAN relaxation of the perfect supercell, in our DFT code (128 atoms): 99 s on 16 vCPUs (AMD EPYC).", "r²SCAN single points at the full cutoff, on the fine mesh with a search for lower electronic states, and on the coarse mesh, in our DFT code, 5 runs (128 to 129 atoms): 605 to 1,995 s each on 16 vCPUs (AMD EPYC, Intel Xeon).", "single points in PBEsol, RPBE, optB86b-vdW, in our DFT code, 4 runs (128 to 129 atoms): 147 to 1,059 s each on 8 vCPUs (AMD EPYC, Intel Xeon).", "relaxations of a reference crystal or molecule in each functional, in our DFT code, 8 runs (1 to 8 atoms): 5 to 32 s each on 8 vCPUs (AMD EPYC, Intel Xeon).", "a search for single sites' forms with the learned potential PET-OMat-S 1.0, which only proposes structures, 2 runs (128 atoms): 119 to 128 s each on 4 vCPUs (AMD EPYC).", "r²SCAN relaxations of one site, in our DFT code, 2 runs (128 atoms): 226 to 1,594 s each on 8 vCPUs (AMD EPYC, Intel Xeon).", "a search for forms and paths with the learned potential PET-OMat-S 1.0, which only proposes structures (129 atoms): 717 s on 8 vCPUs (AMD EPYC).", "a stretch of the search for the lowest path, which is many r²SCAN relaxations and elastic bands, in our DFT code (129 atoms): 1,738 s on 16 vCPUs (AMD EPYC).", "single points in HSE06, in our DFT code (129 atoms): 55 s on one H100."]}